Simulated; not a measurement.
{"formula": "C6H12F6N2OSi", "space_group": "P2_1", "property": "effective masses", "method": {"name": "r²SCAN+rVV10 without spin–orbit coupling or phonons, as the bare bands' conductivity masses, averaged over each edge's carriers at 300 K", "program": "The DFT code and BoltzTraP2 26.3.1"}, "notes": ["A carrier's mass is the harmonic mean over directions.", "The distance to the next band is the least at one k-point, among the states within 0.1 eV of the edge.", "Values are capped at 50 mₑ. A heavier mass is only rough, and the interpolation's noise can make it far too light.", "Coordinates of k are in the reciprocal axes of the conventional cell.", "The remaining notes are on the crystal's structure and ground state.", "In a crystal of molecules, the gap in r²SCAN+rVV10 was typically 35 to 45% narrower than by G₀W₀ in our tests."], "structure": {"cell": {"a": 8.856, "b": 5.75, "c": 10.318, "beta": 112.02}, "sites": [["N", "2a", 0.201, 0, 0.0959], ["N", "2a", 0.2528, 0.7848, 0.6201], ["H", "2a", 0.149, 0.9306, -0.0032], ["H", "2a", 0.1725, 0.7066, 0.5303], ["H", "2a", 0.1492, 0.916, 0.1576], ["H", "2a", 0.1679, 0.1736, 0.0914], ["H", "2a", 0.1571, 0.4008, 0.7103], ["H", "2a", 0.1819, 0.8668, 0.6655], ["H", "2a", 0.3224, 0.9081, 0.5904], ["H", "2a", 0.334, 0.1058, 0.8691], ["H", "2a", 0.3638, 0.6502, 0.0407], ["H", "2a", 0.3619, 0.1719, 0.4646], ["H", "2a", 0.4201, 0.2944, 0.2636], ["H", "2a", 0.4625, 0.6441, 0.421], ["Si", "2a", 0.0813, 0.5096, 0.2569], ["C", "2a", 0.288, 0.4199, 0.7494], ["C", "2a", 0.3584, 0.6116, 0.7137], ["C", "2a", 0.3772, 0.9734, 0.1485], ["C", "2a", 0.3883, 0.2548, 0.8391], ["C", "2a", 0.4432, 0.7794, 0.1096], ["C", "2a", 0.4743, 0.1433, 0.2356], ["O", "2a", 0.4357, 0.0634, 0.5302], ["F", "2a", 0.0195, 0.2478, 0.8263], ["F", "2a", 0.0232, 0.5598, 0.3942], ["F", "2a", 0.0923, 0.8494, 0.8203], ["F", "2a", 0.1353, 0.4586, 0.1171], ["F", "2a", 0.1815, 0.2683, 0.3345], ["F", "2a", 0.249, 0.6748, 0.3335]], "relaxed_in": "r²SCAN+rVV10", "starting_structure": "a measured one from the Crystallography Open Database"}, "values": {"electron_mass_mₑ": 6.8, "electron_masses_by_direction_mₑ": {"along b": 2.3, "at 9° from the normal to the ab plane": "over 50", "at 9° from a": "over 50"}, "electron_density_of_states_mass_mₑ": 16, "effective_density_of_conduction_states_at_300_K_per_cm3": 1.6e+21, "conduction_bottom_at": "near k = (0.07, 0.46, −0.08)", "distance_to_the_next_conduction_band_eV": 0.0, "hole_mass_mₑ": 12, "hole_masses_by_direction_mₑ": {"at 3° from c": 5.8, "along b": 20, "at 3° from the normal to the bc plane": 45}, "hole_density_of_states_mass_mₑ": 12, "effective_density_of_valence_states_at_300_K_per_cm3": 1e+21, "valence_top_at": "Γ", "distance_to_the_next_valence_band_eV": 0.0}, "ground_state": {"method": "r²SCAN+rVV10", "program": "dft", "energy_above_hull_meV_per_atom": 108, "magnetic_order": "none"}, "notes_on_the_results": {"notes": ["Electrons, whose edge lies at a point near k = (0.07, 0.46, −0.08): 2.34 mₑ along b, 110 at 9° from the normal to the ab plane and over 400 at 9° from a, with a harmonic mean of 6.84. Their density-of-states mass, with all bands and valleys, is 16.0 mₑ. At the edge's own wavevector, the next band lies 0.02 eV higher. Among the states within 0.1 eV of the edge, that vertical distance falls to zero.", "The remaining notes are on the crystal's structure and ground state.", "Its volume ends 6% smaller than in the measured structure from which it began. The calculation leaves out thermal and zero-point expansion."], "on_the_method": {"known_error": "We have no test on crystals of molecules or on bands as narrow as its electrons' and holes', whose masses depend strongly on the functional, and whose real carriers often hop as small polarons."}}, "run_times": {"this_property": ["r²SCAN+rVV10 single point with band energies, 6 runs (56 atoms, 24 k-points): from 9 s (bands at 1 k-point) to 1.9 min (bands at 320 k-points) on 16 vCPUs, summing to 5.8 min.", "BoltzTraP2, band interpolation and Boltzmann transport (56 atoms, 8 bands, 532 irreducible k-points): 5 s on 4 vCPUs (AMD EPYC).", "Together these used 92 vCPU-minutes."]}}